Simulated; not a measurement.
{"formula": "Lu2Co7", "space_group": "R-3m", "property": "electric field gradients and quadrupole couplings", "method": {"name": "r²SCAN", "program": "dft", "known_error": "In our tests on 74 crystals, none a known magnet or with a U, 83 quadrupole couplings lay typically 10% from the measured ones, but small ones can be far off, and in four salts with nearly degenerate d orbitals Fe's Mössbauer splittings were mostly 1.6 to 3 times too large."}, "notes": ["The gradients are for atoms at rest. Vzz is the tensor's principal value of largest size. A coupling is the size of eQVzz/h, for the isotope's tabulated quadrupole moment Q (Stone, IAEA, INDC(NDS)-0833, 2021). A site's number counts its element's sites in the structure's order.", "Spin–orbit coupling is left out, which can move the gradients at and beside Lu. In our tests it moved some heavy elements' by next to nothing, and Bi's in Bi₂Se₃ by over half.", "The remaining notes are on the crystal's structure and ground state.", "r²SCAN puts the magnetic metals Cr, Fe and Co too low in energy beside many of their compounds, so one that has been made can seem unstable, most of all where that element is among its competing phases.", "r²SCAN can give a metal moments that are too large, or that the real one lacks, and can choose the wrong order."], "caution": "Some of these results are doubtful; see the notes after them.", "structure": {"cell": {"a": 4.958, "c": 35.219}, "sites": [["Lu", "6c", 0, 0, 0.3508], ["Lu", "6c", 0, 0, 0.4478], ["Co", "3a", 0, 0, 0], ["Co", "6c", 0, 0, 0.1119], ["Co", "6c", 0, 0, 0.2221], ["Co", "9d", 0.5, 0, 0.5], ["Co", "18h", 0.1669, 0.8331, 0.7234]], "relaxed_in": "r²SCAN", "starting_structure": "a calculated one from the Materials Project"}, "values": {"sites": {"Lu1": {"Vzz_1e21_V_per_m2": 2.12, "asymmetry": 0.42, "isotope": "175Lu", "quadrupole_coupling_size_MHz": 179, "highest_NQR_line_MHz": 37.7}, "Lu2": {"Vzz_1e21_V_per_m2": 17.9, "asymmetry": 0.41, "isotope": "175Lu", "quadrupole_coupling_size_MHz": 1510, "highest_NQR_line_MHz": 318}, "Co1": {"Vzz_1e21_V_per_m2": 2.22, "asymmetry": 0.48, "Vzz_axis": "at right angles to c", "isotope": "59Co", "quadrupole_coupling_size_MHz": 22.6, "highest_NQR_line_MHz": 4.72}, "Co2": {"Vzz_1e21_V_per_m2": 3.93, "asymmetry": 0.66, "Vzz_axis": "at right angles to c", "isotope": "59Co", "quadrupole_coupling_size_MHz": 39.9, "highest_NQR_line_MHz": 8.15}, "Co3": {"Vzz_1e21_V_per_m2": 3.91, "asymmetry": 0.51, "Vzz_axis": "at right angles to c", "isotope": "59Co", "quadrupole_coupling_size_MHz": 39.7, "highest_NQR_line_MHz": 8.28}, "Co4": {"Vzz_1e21_V_per_m2": -5.69, "asymmetry": 0.5, "Vzz_axis": "at right angles to c", "isotope": "59Co", "quadrupole_coupling_size_MHz": 57.8, "highest_NQR_line_MHz": 12.1}, "Co5": {"Vzz_1e21_V_per_m2": -4.32, "asymmetry": 0.34, "Vzz_axis": "at right angles to c", "isotope": "59Co", "quadrupole_coupling_size_MHz": 43.9, "highest_NQR_line_MHz": 9.29}}}, "ground_state": {"method": "r²SCAN", "program": "dft", "energy_above_hull_meV_per_atom": 14, "magnetic_order": "ferromagnetic"}, "notes_on_the_results": {"notes": ["By Löwdin's projections, Co2's d orbitals hold 7.75 electrons, and dxy + dx²−y² − (dxz + dyz)/2 − dz² is +0.07, with z along the axis of Vzz; Co4's d orbitals hold 7.74 electrons, and dxy + dx²−y² − (dxz + dyz)/2 − dz² is −0.02, with z along the axis of Vzz; Co5's d orbitals hold 7.78 electrons, and dxy + dx²−y² − (dxz + dyz)/2 − dz² is +0.03, with z along the axis of Vzz. These counts move charge from anions to cations, so they compare only between sites with like neighbours, and to about 0.03 electron. A positive imbalance makes Vzz more positive, but uneven p orbitals, which aren't counted, often outweigh it.", "At Lu1 and Lu2, a coarser mesh of k-points may change the gradient by up to a quarter, or by 0.04 × 10²¹ V/m² where it is small.", "The gradients are those of the magnetic state, whose order, uneven filling of the orbitals or slight distortion can give a site a gradient or an asymmetry that the structure's symmetry forbids. Where it makes a site's atoms differ, the largest is given. Vzz runs from −5.69 to +5.66 at Co4 and from −4.32 to +4.23 at Co5. An NQR line leaves out the hyperfine field of that order, which would split it.", "The remaining notes are on the crystal's structure and ground state.", "In its magnetic order, a distortion strains the crystal by up to 2.2% and shifts atoms by up to 0.07 Å, which is averaged out in the structure that is given.", "The search for the ground state has two passes, and its times and messages cover both. That descent is used where it ends clearly lower. The competing phases had no such descent, so a magnetic one may have a lower state too, which would raise the crystal against it.", "The filling of the orbitals can lower the symmetry, and so split sites and k-points that would be equivalent. The space group, polarity and names of k-points here are those of the structure with any slight distortion averaged out. To within 0.01 Å, the relaxed atoms themselves have the space group C2/m."]}, "run_times": {"this_property": ["r²SCAN single point with electric field gradients, 2 runs (18 atoms, spin-polarised): 4.9 min (351 k-points) and 13 min (768 k-points) on 16 vCPUs (Intel Xeon).", "r²SCAN single point (18 atoms, 351 k-points, spin-polarised): 5.8 min on 16 vCPUs (Intel Xeon).", "Together these used 6.4 vCPU-hours."]}}